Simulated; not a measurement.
{"formula": "Li2W2O7", "space_group": "P-1", "property": "point defect", "of": {"defect": "interstitial Li"}, "method": {"name": "HSE06 supercell at one k-point, with the atoms held where r²SCAN left them after a search in PBEsol, and corrected for its size", "program": "VASP 6.6.1, with our DFT code for the band gap and the permittivities, and pydefect 0.10.1 for the correction"}, "notes": ["Charges from +1 to −1 were calculated, in a supercell of 88 atoms whose images lie 9.6 Å apart. There, at one mean-value k-point, away from Γ, VASP relaxed eight defect structures with PBEsol, and then, with r²SCAN, the best at each charge that the defect held. A relaxation stops, often at its first step in the second functional, once it is predicted to gain under 4 meV more in the first or 8 meV in the second, and that gain is counted. One that runs out of steps may have up to 50 meV left. The size correction (after Kumagai and Oba) uses a static permittivity of 5.9 to 11.6 by axis.", "Only its likeliest places were calculated, so a lower one may have been missed.", "The remaining notes are on the crystal's structure and ground state.", "In a wide-gap oxide of Ti, V, Nb, Ta, Mo or W, the gap in r²SCAN is typically 0 to 15% below the measured edge of absorption, by our tests."], "caution": "Some of these results are doubtful; see the notes after them.", "values": {"stable_charges": null, "transition_levels": null}, "structure": {"cell": {"a": 5.06, "b": 7.049, "c": 8.33, "alpha": 69.66, "beta": 77.44, "gamma": 84.82}, "sites": [["Li", "2i", 0.3093, 0.2394, 0.4046], ["Li", "2i", 0.1409, 0.5024, 0.7666], ["W", "2i", 0.1873, 0.9507, 0.8354], ["W", "2i", 0.3017, 0.7466, 0.3221], ["O", "2i", 0.0497, 0.1063, 0.6323], ["O", "2i", 0.0799, 0.7118, 0.8679], ["O", "2i", 0.1801, 0.9144, 0.0749], ["O", "2i", 0.1789, 0.5217, 0.3201], ["O", "2i", 0.3553, 0.6868, 0.5362], ["O", "2i", 0.3529, 0.2522, 0.7999], ["O", "2i", 0.4607, 0.0623, 0.266]], "relaxed_in": "r²SCAN", "starting_structure": "a calculated one from the Materials Project"}, "ground_state": {"method": "r²SCAN", "program": "our DFT code", "energy_above_hull_meV_per_atom": 0, "magnetic_order": "none"}, "notes_on_the_results": {"notes": ["VASP then ran HSE06 on three of the defect's structures and on the perfect cell, with the atoms held. Those are the states that were stable in r²SCAN or might become so, and the hybrid hasn't tested any other charge. The valence-band top is the perfect cell's highest level, moved by r²SCAN's step from its k-point to the true top, and the gap of 5.1 eV is HSE06's by our DFT code. These values leave out spin–orbit coupling, which narrows the ground state's gap by 0.03 eV.", "Its levels in HSE06 aren't settled, since not every run finished soundly.", "Counting from the valence-band top, the study from r²SCAN's energies, in the same gap, has (+1/0) at 4.10 eV.", "These further numbers aren't settled. By HSE06's own states, at +1 and 0, (+1/0) lies 1.11 eV below the conduction-band bottom.", "The remaining notes are on the crystal's structure and ground state.", "The crystal's relaxation moved far from the starting structure."], "on_the_method": {"known_error": "This sort of defect wasn't checked systematically, but donors' levels deeper than 0.1 eV were 0.3 eV from measured ones on average, and anion vacancies' 0.5 eV."}}, "run_times": {"this_property": ["Our DFT code, r²SCAN single point (22 atoms, 45 k-points): 18 s on 4 vCPUs (AMD EPYC).", "Our DFT code, HSE06 single point with band energies (22 atoms, 24 k-points, bands at 4 k-points): 87 s on 16 vCPUs (AMD EPYC).", "Our DFT code, r²SCAN single point with band energies (22 atoms, 72 k-points, bands at 4 k-points): 10 s on 16 vCPUs (AMD EPYC).", "Our DFT code, r²SCAN DFPT Γ-point phonons, permittivity and Born charges with their ground state (22 atoms, 45 k-points, further k-points of its own for the field's response): 45 s on 16 vCPUs (AMD EPYC).", "pydefect, finite-size charge corrections, 8 runs: 2 to 4 s each on 4 vCPUs (AMD EPYC), summing to 23 s.", "Its runs, timed or not, include those on the perfect crystal, and the semilocal search for the defect's structures."]}}